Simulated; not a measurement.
{"formula": "Fe14RuIr", "space_group": "Cmmm", "property": "electric field gradients and quadrupole couplings", "method": {"name": "r²SCAN", "program": "dft", "known_error": "These runs use the DFT code's usual PAW data, as the ground state did."}, "notes": ["The gradients are for atoms at rest. Vzz is the tensor's principal value of largest size. A coupling is the size of eQVzz/h, for the isotope's tabulated quadrupole moment Q (Stone, IAEA, INDC(NDS)-0833, 2021). A site's number counts its element's sites in the structure's order.", "Spin–orbit coupling is left out, which can move the gradients at and beside Ir. In our tests it moved some heavy elements' by next to nothing, and Bi's in Bi₂Se₃ by over half.", "The gradients are those of the magnetic state, whose order, uneven filling of the orbitals or slight distortion can give a site a gradient or an asymmetry that the structure's symmetry forbids. Where it makes a site's atoms differ, the largest is given. An NQR line leaves out the hyperfine field of that order, which would split it.", "The remaining notes are on the crystal's structure and ground state.", "r²SCAN puts the magnetic metals Cr, Fe and Co too low in energy beside many of their compounds, so one that has been made can seem unstable, most of all where that element is among its competing phases.", "The magnetic orders were compared without spin–orbit coupling, which is strong on Ru, and can change which is lowest.", "r²SCAN can give a metal moments that are too large, or that the real one lacks, and can choose the wrong order."], "caution": "Some of these results are doubtful; see the notes after them.", "values": {"sites": {"Fe1": {"Vzz_1e21_V_per_m2": 0.95, "asymmetry": 0.93}, "Fe2": {"Vzz_1e21_V_per_m2": -1.24, "asymmetry": 0.98}, "Fe3": {"Vzz_1e21_V_per_m2": 1.43, "asymmetry": 0.48}, "Fe4": {"Vzz_1e21_V_per_m2": -0.55, "asymmetry": 0.99}, "Fe5": {"Vzz_1e21_V_per_m2": 0.66, "asymmetry": 0.11}, "Fe6": {"Vzz_1e21_V_per_m2": 0.32, "asymmetry": 0.24}, "Ru": {"Vzz_1e21_V_per_m2": 3.52, "asymmetry": 0.3, "isotope": "101Ru", "quadrupole_coupling_size_MHz": 39.1, "highest_NQR_line_MHz": 11.5}, "Ir": {"Vzz_1e21_V_per_m2": -2.29, "asymmetry": 0.77, "Vzz_axis": "along b", "isotope": "191Ir", "quadrupole_coupling_size_MHz": 45.2, "highest_NQR_line_MHz": 24.7}}}, "structure": {"cell": {"a": 5.807, "b": 8.238, "c": 8.143}, "sites": [["Fe", "2a", 0, 0, 0], ["Fe", "2b", 0.5, 0, 0], ["Fe", "4e", 0.25, 0.25, 0], ["Fe", "4f", 0.25, 0.25, 0.5], ["Fe", "8n", 0, 0.2494, 0.246], ["Fe", "8o", 0.2519, 0, 0.2432], ["Ru", "2c", 0.5, 0, 0.5], ["Ir", "2d", 0, 0, 0.5]], "relaxed_in": "r²SCAN", "starting_structure": "a calculated one from the Alexandria database"}, "ground_state": {"method": "r²SCAN", "program": "dft", "energy_above_hull_meV_per_atom": 8, "magnetic_order": "ferromagnetic"}, "notes_on_the_results": {"notes": ["At Ir, a coarser mesh of k-points changes the gradient by 17%.", "By Löwdin's projections in the DFT code, Ir's d orbitals hold 8.10 electrons, and dxy + dx²−y² − (dxz + dyz)/2 − dz² is −0.02, with z along the axis of Vzz. These counts move charge from anions to cations, so they compare only between sites with like neighbours, and to about 0.03 electron. A positive imbalance makes Vzz more positive, but uneven p orbitals, which aren't counted, often outweigh it.", "The gradient at Ir is less sure than the known error says.", "At Fe1, Fe2, Fe3, Fe4, Fe5, Fe6 and Ru, a coarser mesh of k-points may change the gradient by up to a quarter, or by 0.04 × 10²¹ V/m² where it is small.", "Where the asymmetry is near 1, Vzz's sign and axis say little."]}, "run_times": {"this_property": ["r²SCAN single point with electric field gradients (16 atoms, 968 k-points, spin-polarised): 12 min on 16 vCPUs (Intel Xeon).", "r²SCAN single point with electric field gradients on a coarser k-mesh as a check (16 atoms, 500 k-points, spin-polarised): 55 s on 16 vCPUs (Intel Xeon).", "r²SCAN single point (16 atoms, 1,024 k-points, spin-polarised): 4.0 min on 16 vCPUs (Intel Xeon).", "Together these used 4.6 vCPU-hours."]}}